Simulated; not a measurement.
{"what": "The passage of one Pt atom through monolayer GaS with no defect.", "series": ["Metals through monolayer GaS with no defect (the metal changes)", "Pt through openings in monolayer GaS (the opening changes)", "Pt through sheets with no defect (the sheet changes)"], "method": "Plane-wave PAW DFT in our DFT code, with a smooth cutoff about 570 eV, Gaussian smearing of 0.01 eV, a dipole correction and a search for lower electronic states at each minimum and top. Structures, and every value that names no other method, are from r²SCAN+rVV10 on Γ alone, at its own lattice constant. The values of HSE06+rVV10, rev-vdW-DF2, RPBE are single points at those structures, and not their own minima or saddles. HSE06's rVV10 has our DFT code's own fitted damping. RPBE has no dispersion. Each value under energies includes the change that r²SCAN+rVV10 gave on a Γ-centred 3×3 k-mesh. The periodic cell is neutral, with one guest, and the sheet free-standing, with no substrate, metal film or field. Energies are static, with no zero-point or thermal terms, and with collinear spin and no spin–orbit coupling.", "search": "The learned potential PET-MAD-S 1.6 proposed the structures: it dropped the atom on up to ten spots of each face (or of one, where they're alike) and put it at 16 random places in the sheet, all within 2.7 Å of the cell's middle, and relaxed 5 ways through, of which 3 had their minima relaxed in DFT. The minima and tops given here were then relaxed in r²SCAN+rVV10, with every atom free and the cell fixed, the tops by a climbing elastic band. The atom was also dropped on any of the usual sites that those lacked in r²SCAN+rVV10 itself. The path is the lowest over all those hops, which may be joined through copies by symmetry. Hops that looked far lower than the highest weren't climbed. No path was tried on which the atom stays behind in place of one of the sheet's, so a lower route may exist. The landings and the path were chosen on the coarser k-mesh. In choosing the deepest minimum, one more within 0.15 eV of the lowest was also compared on the finer one.", "lab_check": "The barriers are unchecked, as we found no measured one for a metal's passage through a known opening. Against related measurements, mostly on supported sheets or bulk crystals, r²SCAN+rVV10 missed two of our marks. Taking a top under the free atom's energy plus 0.3 eV as passable, it gave 4 of 5 reported outcomes (3 of them inferred with DFT's help), but not the only one that was blocked, Au at bilayer silica. For K on graphene it gave a binding 46% (0.46 eV) stronger, and a height just over 7% lower, than those on graphite, against marks of 25% and 7%. It met our marks on 6 bond lengths in graphene's holes (1.2% off on average; 4 are EXAFS fits of N-doped carbon powders) and on adatoms' sites and magnetism (5 of 6 right, but not Co's site).", "known_errors": "The search can miss a lower path or minimum. A second one, with other random starts and twice the effort, moved 5 of 58 random cases' barriers by over 0.1 eV: one down by 0.4 eV (53%), and four up by 8 to 14%. Another learned potential led DFT to a barrier over 0.1 eV lower in 2 of 27 (by 4 to 5%), and to such a deeper minimum in 1 of 28 (by 7% of its binding). Cells about twice as large moved 10 barriers by 0.05 eV on average (1.5% of their mean, but 45% of the smallest), and their binding energies by up to 7%, though the cases that depend most on the k-mesh weren't among them. In 4 cases VASP, on the same structures, differed by up to 0.02 eV in the barrier (at most 8%) and up to 0.13 eV in the binding energy (29% of that one).", "definitions": "A minimum counts if the guest has pulled none of the sheet's atoms from its place, or else only where no other was found. A landing is the lowest such one that an atom dropped from that side relaxed into, which can lie within the sheet, or at which the proposed paths stopped at over 2.8 Å from the middle on that side, if the way from there has the same top. A barrier is the path's top over that landing, so it leaves out the energy to get away again afterwards. The binding energy is the free atom's and the empty sheet's, less that of the deepest minimum that counts, which needn't lie on the path. A height is over the sheet's middle plane, as that lies about the atom. The solid metal is fcc Pt. An atom is out of its place if it has lost over half of its bonds or, except at a landing, if the guest has taken its site. Such exchanges weren't searched for, and can lie much deeper.", "empty_sheet": {"cell": "Ga32S32", "unstrained_lattice_constant_A": 3.577, "faces_are_alike": true, "widest_straight_channel_radius_to_the_nuclei_A": 2.06, "cell_moment_muB": {"r²SCAN+rVV10": 0.0, "HSE06+rVV10": 0.0, "rev-vdW-DF2": 0.0, "RPBE": 0.0}, "highest_filled_and_lowest_empty_level_from_the_upper_vacuum_eV": {"r²SCAN+rVV10": [-6.58, -3.68], "HSE06+rVV10": [-6.94, -3.62]}}, "free_atom_moment_muB": {"r²SCAN+rVV10": 2.0, "HSE06+rVV10": 2.0, "rev-vdW-DF2": 2.0, "RPBE": 2.0}, "outcome": "A trap lies on the path, out of which the atom has to climb about 2.6 eV in r²SCAN+rVV10, more than the barrier from above.", "energies": {"barrier_from_above_eV": {"r²SCAN+rVV10": 0.99, "HSE06+rVV10": 0.99, "rev-vdW-DF2": 0.9, "RPBE": 0.94}, "binding_energy_eV": {"r²SCAN+rVV10": 5.23, "HSE06+rVV10": 5.06, "rev-vdW-DF2": 5.05, "RPBE": 4.21}, "top_over_the_free_atom_eV": {"r²SCAN+rVV10": -2.62, "HSE06+rVV10": -2.38, "rev-vdW-DF2": -2.64, "RPBE": -1.6}, "top_over_the_deepest_minimum_eV": {"r²SCAN+rVV10": 2.62, "HSE06+rVV10": 2.68, "rev-vdW-DF2": 2.41, "RPBE": 2.6}, "deepest_minimum_over_the_solid_metal_eV": {"r²SCAN+rVV10": 0.88}, "top_over_the_solid_metal_eV": {"r²SCAN+rVV10": 3.49}}, "agreement": {"barrier_from_above": "The 4 functionals span 0.09 eV (9% of r²SCAN+rVV10's value), and agree on the sign.", "binding_energy": "The 4 functionals span 1.02 eV (20% of r²SCAN+rVV10's value), and agree on the sign.", "top_over_the_free_atom": "The 4 functionals span 1.04 eV (40% of r²SCAN+rVV10's value), and agree on the sign."}, "landing_from_above": {"height_A": 2.44, "nearest_neighbours_A": {"S": [2.27, 2.27], "Ga": [2.3, 2.76, 2.76]}, "guest_hirshfeld_moment_muB": 0.0, "guest_bader_charge_e": -0.27, "sheet_bonds_opened": ["Ga–S from 2.33 to 3.31 Å", "Ga–S from 2.33 to 3.31 Å"], "largest_move_of_a_sheet_atom_A": 0.68, "cell_moment_muB": {"r²SCAN+rVV10": 0.0, "HSE06+rVV10": 0.0, "rev-vdW-DF2": 0.0, "RPBE": 0.0}, "highest_filled_and_lowest_empty_level_from_the_upper_vacuum_eV": {"r²SCAN+rVV10": [-6.32, -4.33], "HSE06+rVV10": [-6.8, -4.23]}}, "deepest_minimum": {"height_A": 0.31, "nearest_neighbours_A": {"Ga": [2.42, 2.42, 2.42, 2.49, 2.49, 2.49]}, "guest_hirshfeld_moment_muB": 0.0, "guest_bader_charge_e": -1.23, "sheet_bonds_opened": ["Ga–Ga from 2.44 to 3.08 Å", "Ga–Ga from 2.44 to 3.08 Å", "Ga–Ga from 2.44 to 3.08 Å"], "largest_move_of_a_sheet_atom_A": 0.87, "cell_moment_muB": {"r²SCAN+rVV10": 0.0, "HSE06+rVV10": 0.0, "rev-vdW-DF2": 0.0, "RPBE": 0.0}, "highest_filled_and_lowest_empty_level_from_the_upper_vacuum_eV": {"r²SCAN+rVV10": [-6.13, -3.97], "HSE06+rVV10": [-6.44, -3.8]}}, "top_of_the_path": {"height_A": 1.5, "nearest_neighbours_A": {"S": [2.38, 2.55, 2.55], "Ga": [2.4, 2.4, 2.41]}, "guest_hirshfeld_moment_muB": 0.0, "guest_bader_charge_e": -0.37, "sheet_bonds_opened": ["Ga–S from 2.33 to 3.26 Å", "Ga–S from 2.33 to 3.26 Å"], "largest_move_of_a_sheet_atom_A": 0.72, "cell_moment_muB": {"r²SCAN+rVV10": 0.0, "HSE06+rVV10": 0.0, "rev-vdW-DF2": 0.0, "RPBE": 0.0}, "highest_filled_and_lowest_empty_level_from_the_upper_vacuum_eV": {"r²SCAN+rVV10": [-6.02, -4.51], "HSE06+rVV10": [-6.33, -4.37]}, "energy_of_bending_the_sheet_alone_eV": 3.16}, "path": {"about": "From above to below, in r²SCAN+rVV10, without the finer mesh. Energies count from the landing from above, and the images' include the smearing's entropy.", "steps": [{"minimum_eV": 0.0, "height_A": 2.44, "nearest_neighbours_A": {"S": [2.27, 2.27], "Ga": [2.3, 2.76, 2.76]}}, {"hop": "climbed", "top_eV": 0.95, "images_height_A": [2.44, 2.24, 2.26, 2.32, 1.5, 0.91, 0.3, 0.0, 0.0], "images_eV": [0.0, 0.3, 0.22, 0.05, 0.95, 0.43, -1.62, -0.76, -1.55], "images_cell_moment_muB": [0, 0, 0, 0, 0, 0, 0, 0, 0], "its_dips_relaxed": [{"minimum_eV": 0.0, "height_A": 2.43, "nearest_neighbours_A": {"S": [2.27, 2.27], "Ga": [2.3, 2.75, 2.75]}}, {"minimum_eV": -1.63, "height_A": 0.31, "nearest_neighbours_A": {"Ga": [2.42, 2.42, 2.42, 2.49, 2.49, 2.49]}}]}, {"minimum_eV": -1.55, "height_A": 0.0, "nearest_neighbours_A": {"Ga": [2.45, 2.45, 2.45, 2.45, 2.45, 2.45]}}, {"hop": "a copy of another by symmetry", "top_eV": 0.95, "images_height_A": [-0.0, -0.0, -0.3, -0.91, -1.5, -2.32, -2.26, -2.24, -2.44], "images_eV": [-1.55, -0.76, -1.62, 0.43, 0.95, 0.05, 0.22, 0.3, 0.0], "images_cell_moment_muB": [0, 0, 0, 0, 0, 0, 0, 0, 0], "its_dips_relaxed": [{"minimum_eV": 0.0, "height_A": -2.43, "nearest_neighbours_A": {"S": [2.27, 2.27], "Ga": [2.3, 2.75, 2.75]}}, {"minimum_eV": -1.63, "height_A": -0.31, "nearest_neighbours_A": {"Ga": [2.42, 2.42, 2.42, 2.49, 2.49, 2.49]}}]}, {"minimum_eV": 0.0, "height_A": -2.44, "nearest_neighbours_A": {"S": [2.27, 2.27], "Ga": [2.3, 2.76, 2.76]}}], "higher_paths_tops_eV": [1.04]}, "structures": {"about": "Cartesian positions in Å, from r²SCAN+rVV10, of the guest and of 24 of the sheet's atoms about its way.", "cell": [[14.308, 0.0, 0.0], [-7.154, 12.391, 0.0], [0.0, 0.0, 19.0]], "empty": ["Ga 0.00 2.07 1.22", "Ga 0.00 2.07 -1.22", "S 1.79 1.03 2.29", "S 1.79 1.03 -2.29", "S 0.00 4.13 2.29", "S 0.00 4.13 -2.29", "Ga 1.79 -1.03 1.22", "Ga 1.79 -1.03 -1.22", "S 3.58 -2.07 2.29", "S 3.58 -2.07 -2.29", "Ga 3.58 2.07 1.22", "Ga 3.58 2.07 -1.22", "S -3.58 -2.07 2.29", "S -3.58 -2.07 -2.29", "Ga -3.58 2.07 1.22", "Ga -3.58 2.07 -1.22", "S -1.79 1.03 2.29", "S -1.79 1.03 -2.29", "Ga 0.00 -4.13 1.22", "Ga 0.00 -4.13 -1.22", "Ga -1.79 -1.03 1.22", "Ga -1.79 -1.03 -1.22", "S 0.00 -2.07 2.29", "S 0.00 -2.06 -2.29"], "landing_from_above": ["Pt -0.67 -0.39 2.49", "Ga -0.02 2.05 1.37", "Ga -0.02 2.04 -1.08", "S 1.91 1.10 2.36", "S 1.77 1.02 -2.17", "S 0.07 4.21 2.29", "S -0.01 4.08 -2.23", "Ga 1.77 -1.04 1.37", "Ga 1.76 -1.04 -1.08", "S 3.68 -2.05 2.29", "S 3.53 -2.05 -2.23", "Ga 3.65 2.11 1.23", "Ga 3.60 2.08 -1.20", "S -3.70 -2.13 2.26", "S -3.67 -2.12 -2.49", "Ga -3.54 2.07 1.27", "Ga -3.56 2.04 -1.19", "S -1.86 1.54 2.73", "S -1.77 1.05 -2.31", "Ga 0.02 -4.11 1.27", "Ga -0.01 -4.10 -1.19", "Ga -2.11 -1.22 0.92", "Ga -1.88 -1.09 -1.48", "S 0.40 -2.38 2.74", "S 0.02 -2.06 -2.31"], "deepest_minimum": ["Pt 0.00 -2.07 0.18", "Ga 0.00 2.05 1.22", "Ga 0.00 2.04 -1.22", "S 1.80 1.08 2.35", "S 1.78 1.03 -2.30", "S 0.00 4.12 2.30", "S 0.00 4.12 -2.27", "Ga 1.75 -1.05 1.51", "Ga 1.54 -1.18 -1.56", "S 3.63 -2.07 2.35", "S 3.57 -2.07 -2.30", "Ga 3.59 2.06 1.22", "Ga 3.57 2.04 -1.22", "S -3.63 -2.07 2.35", "S -3.57 -2.07 -2.30", "Ga -3.59 2.06 1.22", "Ga -3.57 2.04 -1.22", "S -1.80 1.08 2.35", "S -1.78 1.03 -2.30", "Ga 0.00 -4.09 1.51", "Ga 0.00 -3.84 -1.56", "Ga -1.75 -1.05 1.51", "Ga -1.54 -1.18 -1.56", "S 0.00 -2.06 2.85", "S 0.00 -2.07 -3.17"], "top_of_the_path": ["Pt 0.04 -0.03 1.57", "Ga -0.24 2.26 0.91", "Ga -0.13 2.20 -1.50", "S 2.08 0.92 2.77", "S 1.73 1.01 -2.15", "S 0.03 4.07 2.25", "S -0.01 4.26 -2.53", "Ga 2.12 -1.22 1.83", "Ga 1.56 -0.90 -0.77", "S 3.95 -2.28 2.45", "S 3.41 -1.97 -1.98", "Ga 3.56 1.97 1.38", "Ga 3.51 2.05 -1.08", "S -3.52 -2.06 2.25", "S -3.69 -2.12 -2.53", "Ga -3.59 2.07 1.01", "Ga -3.62 2.09 -1.42", "S -1.92 1.11 2.30", "S -1.87 1.08 -2.56", "Ga 0.07 -4.06 1.38", "Ga -0.02 -4.07 -1.08", "Ga -2.08 -0.92 0.91", "Ga -1.97 -0.99 -1.50", "S 0.24 -2.26 2.77", "S -0.01 -2.00 -2.15"]}, "run_times": ["relaxation with r²SCAN+rVV10 in our DFT code (4 atoms): 8 s on 8 vCPUs (AMD EPYC).", "starting structures, relaxed by the learned potential PET-MAD-S 1.6 (64 atoms): 28 s on 4 vCPUs (AMD EPYC).", "r²SCAN+rVV10 relaxations in our DFT code, with searches for lower electronic states, 14 runs (64 to 65 atoms): 24 to 265 s each on 16 vCPUs (AMD EPYC, Intel Xeon).", "a search for resting places and paths, by the learned potential PET-MAD-S 1.6 (65 atoms): 725 s on 8 vCPUs (AMD EPYC).", "r²SCAN+rVV10 climbing elastic band in our DFT code, with a search for lower electronic states at its top, 6 runs (65 atoms): 329 to 655 s each on 16 vCPUs (AMD EPYC).", "single points in our DFT code, with searches for lower electronic states, by r²SCAN+rVV10, rev-vdW-DF2, RPBE, 6 runs (1 to 65 atoms): 229 to 567 s each on 16 vCPUs (AMD EPYC, AMD EPYC 9755).", "HSE06+rVV10 single point in our DFT code, started from r²SCAN+rVV10's, with searches for lower electronic states, 5 runs (1 to 65 atoms): 22 to 45 s each on one H200.", "single points in our DFT code, with searches for lower electronic states, by r²SCAN+rVV10 (64 atoms): 52 s on 16 vCPUs (AMD EPYC).", "r²SCAN+rVV10 relaxation of the solid metal in our DFT code (1 atoms): 10 s on 8 vCPUs (AMD EPYC)."]}